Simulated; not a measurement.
{"formula": "La6CoPt2", "space_group": "P2_1/c", "property": "electric field gradients and quadrupole couplings", "method": {"name": "r²SCAN", "program": "our DFT code", "known_error": "In our tests on 74 crystals, none a known magnet or with a U, 83 quadrupole couplings lay typically 10% from the measured ones, but small ones can be far off, and in four salts with nearly degenerate d orbitals Fe's Mössbauer splittings were mostly 1.6 to 3 times too large."}, "notes": ["The gradients are for atoms at rest. Vzz is the tensor's principal value of largest size. A coupling is the size of eQVzz/h, for the isotope's tabulated quadrupole moment Q (Stone, IAEA, INDC(NDS)-0833, 2021). A site's number counts its element's sites in the structure's order. The gradients are calculated with harder PAW data than usual, which can change the gradients at elements other than Pt by about a tenth.", "Spin–orbit coupling is left out, which can move the gradients at and beside Pt. In our tests it moved some heavy elements' by next to nothing, and Bi's in Bi₂Se₃ by over half.", "The gradient at Pt is what is left of large parts that cancel. In our repeats of gradients over 0.3 × 10²¹ V/m² that passed our other checks, our DFT code's and VASP's sizes differed by over a quarter at 3 of 36 sites of Pd and 12 of 55 of Pt.", "At La1, La2, La3 and Co, a coarser mesh of k-points may change the gradient by up to a quarter, or by 0.04 × 10²¹ V/m² where it is small.", "The gradients are those of the magnetic state, whose order, uneven filling of the orbitals or slight distortion can give a site a gradient or an asymmetry that the structure's symmetry forbids. Where it makes a site's atoms differ, the largest is given. An NQR line leaves out the hyperfine field of that order, which would split it.", "The remaining notes are on the crystal's structure and ground state.", "r²SCAN puts the magnetic metals Cr, Fe and Co too low in energy beside many of their compounds, so one that has been made can seem unstable, most of all where that element is among its competing phases."], "caution": "Some of these results are doubtful; see the notes after them.", "structure": {"cell": {"a": 6.957, "b": 7.481, "c": 12.168, "beta": 120.15}, "sites": [["La", "4e", 0.096, 0.0459, 0.2479], ["La", "4e", 0.2565, 0.6811, 0.079], ["La", "4e", 0.3658, 0.1751, 0.0603], ["Co", "2a", 0, 0, 0], ["Pt", "4e", 0.3249, 0.1106, 0.7758]], "relaxed_in": "r²SCAN", "starting_structure": "a calculated one from the Alexandria database"}, "values": {"sites": {"La1": {"Vzz_1e21_V_per_m2": -9.37, "asymmetry": 0.46, "isotope": "139La", "quadrupole_coupling_size_MHz": 46.7, "highest_NQR_line_MHz": 9.78}, "La2": {"Vzz_1e21_V_per_m2": 5.96, "asymmetry": 0.28, "isotope": "139La", "quadrupole_coupling_size_MHz": 29.7, "highest_NQR_line_MHz": 6.31}, "La3": {"Vzz_1e21_V_per_m2": 7.69, "asymmetry": 0.95, "isotope": "139La", "quadrupole_coupling_size_MHz": 38.3, "highest_NQR_line_MHz": 7.42}, "Co": {"Vzz_1e21_V_per_m2": 4.72, "asymmetry": 0.32, "isotope": "59Co", "quadrupole_coupling_size_MHz": 48.0, "highest_NQR_line_MHz": 10.2}}}, "ground_state": {"method": "r²SCAN", "program": "our DFT code", "energy_above_hull_meV_per_atom": 46, "magnetic_order": "ferromagnetic", "kind_of_order_is_decided_in_this_method": false}, "notes_on_the_results": {"notes": ["By Löwdin's projections, Pt's d orbitals hold 8.97 electrons, and dxy + dx²−y² − (dxz + dyz)/2 − dz² is −0.04, with z along the axis of Vzz. These counts move charge from anions to cations, so they compare only between sites with like neighbours, and to about 0.03 electron. A positive imbalance makes Vzz more positive, but uneven p orbitals, which aren't counted, often outweigh it.", "Where the asymmetry is near 1, Vzz's sign and axis say little.", "The remaining notes are on the crystal's structure and ground state.", "The magnetic order is undecided, since a rougher run with opposed spins, which are slight within the atomic spheres, ended near or below parallel spins and wasn't followed up. DFT often gives a metal weak moments that the real one lacks, so this one's may not be real.", "The moments vanish in a run with spin–orbit coupling, so the magnetic order that is given may exist only without it."]}, "run_times": {"this_property": ["Our DFT code, r²SCAN single point with electric field gradients, 2 runs (18 atoms, spin-polarised, 800 eV cutoff): 11 min (168 k-points) and 27 min (360 k-points) on 16 vCPUs (Intel Xeon).", "Our DFT code, r²SCAN single point (18 atoms, 168 k-points, spin-polarised): 9.7 min on 16 vCPUs (Intel Xeon).", "Together these used 13 vCPU-hours."]}}